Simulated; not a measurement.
{"formula": "CeRh6Si4", "space_group": "P-6m2", "property": "electric field gradients and quadrupole couplings", "method": {"name": "r²SCAN", "program": "dft", "known_error": "In our tests on 74 crystals, none a known magnet or with a U, 83 quadrupole couplings lay typically 10% from the measured ones, but small ones can be far off, and in four salts with nearly degenerate d orbitals Fe's Mössbauer splittings were mostly 1.6 to 3 times too large."}, "notes": ["The gradients are for atoms at rest. Vzz is the tensor's principal value of largest size. A site's number counts its element's sites in the structure's order.", "Spin–orbit coupling is left out, which can move the gradients at and beside Ce. In our tests it moved some heavy elements' by next to nothing, and Bi's in Bi₂Se₃ by over half.", "The gradients are those of the magnetic state, whose order, uneven filling of the orbitals or slight distortion can give a site a gradient or an asymmetry that the structure's symmetry forbids. Where it makes a site's atoms differ, the largest is given.", "The remaining notes are on the crystal's structure and ground state.", "r²SCAN leaves the 4f electron of trivalent Ce at the Fermi level, which can make an insulator a metal. A partly filled 4f shell has several states in r²SCAN, and a calculation can end in one that is up to 0.1 eV per atom above the lowest."], "caution": "Some of these results are doubtful; see the notes after them.", "structure": {"cell": {"a": 6.978, "c": 3.788}, "sites": [["Ce", "1a", 0, 0, 0], ["Rh", "3j", 0.5323, 0.4677, 0], ["Rh", "3k", 0.1986, 0.8014, 0.5], ["Si", "1c", "1/3", "2/3", 0], ["Si", "3k", 0.7978, 0.2022, 0.5]], "relaxed_in": "r²SCAN", "starting_structure": "a calculated one from the Open Quantum Materials Database"}, "values": {"sites": {"Ce": {"Vzz_1e21_V_per_m2": null}, "Rh1": {"Vzz_1e21_V_per_m2": 3.58, "asymmetry": 0.85, "Vzz_axis": "at right angles to c"}, "Rh2": {"Vzz_1e21_V_per_m2": -4.98, "asymmetry": 0.12, "Vzz_axis": "at right angles to c"}, "Si1": {"Vzz_1e21_V_per_m2": 0.64, "asymmetry": 0.0}, "Si2": {"Vzz_1e21_V_per_m2": 2.92, "asymmetry": 0.27}}}, "ground_state": {"method": "r²SCAN", "program": "dft", "energy_above_hull_meV_per_atom": 0, "magnetic_order": "antiferromagnetic", "kind_of_order_is_decided_in_this_method": false}, "notes_on_the_results": {"notes": ["In 10²¹ V/m², Vzz comes out as −9.71 (asymmetry 0.00) at Ce. That isn't given as a value, since the f shell may be partly filled, and this calculation can't be relied on for which of its orbitals are filled.", "By Löwdin's projections, Rh1's d orbitals hold 8.37 electrons, and dxy + dx²−y² − (dxz + dyz)/2 − dz² is +0.01, with z along the axis of Vzz; Rh2's d orbitals hold 8.37 electrons, and dxy + dx²−y² − (dxz + dyz)/2 − dz² is −0.02, with z along the axis of Vzz. These counts move charge from anions to cations, so they compare only between sites with like neighbours, and to about 0.03 electron. A positive imbalance makes Vzz more positive, but uneven p orbitals, which aren't counted, often outweigh it.", "At Si1 and Si2, a coarser mesh of k-points may change the gradient by up to a quarter, or by 0.04 × 10²¹ V/m² where it is small.", "Where the asymmetry is near 1, Vzz's sign and axis say little.", "The remaining notes are on the crystal's structure and ground state.", "The magnetic order is undecided, since the lowest states are too close to rank with confidence. Only some starts reach its moments, and DFT often gives such a metal moments that the real one lacks, so this one's may not be real."]}, "run_times": {"this_property": ["r²SCAN single point with electric field gradients, 2 runs (22 atoms, spin-polarised): 1.9 min (9×9×9 k-mesh) and 3.0 min (7×7×7 k-mesh) on 16 vCPUs (AMD EPYC).", "r²SCAN single point (22 atoms, 7×7×7 k-mesh, spin-polarised): 3.1 min on 16 vCPUs (AMD EPYC).", "Together these used 2.1 vCPU-hours."]}}